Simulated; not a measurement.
{"formula": "Na2Li(NH2)3", "space_group": "P4_2/m", "property": "dielectric response", "method": {"name": "r²SCAN perturbation theory, at 0 K", "program": "dft"}, "notes": ["Harmonic stretches of bonds to H lie several per cent above the real ones.", "Any group that turns in the real crystal, and would add to the static permittivity, is held here in one orientation.", "The indices and the reflectance, at normal incidence, hold well below the gap and above the vibrations, and the polarisability is by Clausius and Mossotti's relation. A single permittivity is a mean over directions, and the single index and the reflectance follow from the mean electronic permittivity. The principal indices are listed lowest first, and the birefringence is their spread.", "Tensors have x along a and y in the plane of a and b, and a Born tensor is that of the atom at its site's listed position, with a row for each direction of the field. An element's sites are numbered in the structure's order.", "The listed frequencies are harmonic, at Γ and transverse, with each degenerate set given once. Stability away from Γ wasn't calculated.", "The remaining notes are on the crystal's structure and ground state.", "The gap in r²SCAN is typically 20 to 30% too narrow, by our tests."], "structure": {"cell": {"a": 6.2, "c": 10.866}, "sites": [["Na", "2a", 0, 0, 0], ["Na", "2f", 0.5, 0.5, 0.25], ["Na", "4i", 0, 0.5, 0.1425], ["Li", "4j", 0.3578, 0.3473, 0], ["N", "4j", 0.2742, 0.6607, 0], ["N", "8k", 0.2015, 0.7236, 0.3389], ["H", "8k", 0.0557, 0.6554, 0.3586], ["H", "8k", 0.1652, 0.1627, 0.2266], ["H", "8k", 0.2432, 0.3082, 0.4263]], "relaxed_in": "r²SCAN", "starting_structure": "a calculated one from the Materials Project"}, "values": {"static_permittivity": 15.6, "electronic_permittivity": 2.67, "ionic_permittivity": 13.0, "refractive_index": 1.63, "principal_refractive_indices": [1.62, 1.64, 1.64], "birefringence": 0.02, "reflectance_below_the_gap": 0.058, "electronic_polarisability_Å3_per_formula_unit": 8.9, "static_permittivity_tensor": [[16.1, 0, 0], [0, 16.1, 0], [0, 0, 14.7]], "electronic_permittivity_tensor": [[2.69, 0, 0], [0, 2.69, 0], [0, 0, 2.62]], "born_charges_e": [{"site": "Na1", "mean": 1.01, "tensor": [[1.04, 0.02, 0], [-0.01, 0.96, 0], [0, 0, 1.03]]}, {"site": "Na2", "mean": 1.05, "tensor": [[1.03, -0.02, 0], [0.02, 1.03, 0], [0, 0, 1.1]]}, {"site": "Na3", "mean": 1.05, "tensor": [[1.05, -0.06, 0], [-0.03, 1.07, 0], [0, 0, 1.02]]}, {"site": "Li", "mean": 0.92, "tensor": [[0.87, 0.01, 0], [-0.02, 0.94, 0], [0, 0, 0.97]]}, {"site": "N1", "mean": -1.23, "tensor": [[-1.54, 0.19, 0], [0.22, -1.09, 0], [0, 0, -1.05]]}, {"site": "N2", "mean": -1.21, "tensor": [[-1.01, -0.02, 0.04], [0.01, -1.31, -0.17], [0.05, -0.17, -1.32]]}, {"site": "H1", "mean": 0.09, "tensor": [[-0.16, -0.12, 0.02], [-0.16, 0.23, 0.1], [0.05, 0.08, 0.21]]}, {"site": "H2", "mean": 0.11, "tensor": [[0.11, -0.12, 0.18], [-0.1, 0.16, 0.13], [0.19, 0.15, 0.06]]}, {"site": "H3", "mean": 0.12, "tensor": [[0.03, 0.11, -0.15], [0.09, 0.29, 0.04], [-0.18, 0.11, 0.05]]}], "infrared_active_frequencies_cm-1": [71, 91, 99, 119, 135, 150, 151, 178, 196, 199, 222, 228, 253, 257, 292, 315, 325, 361, 388, 418, 438, 461, 527, 533, 591, 622, 677, 1549, 1558, 1597, 3406, 3414, 3414, 3487, 3491, 3498], "permittivity_that_each_adds": [2.29, 0.77, 2.56, 1.48, 1.46, 1.09, 0.18, 1.47, 0.13, 0.12, 0.08, 0.0, 0.1, 0.01, 0.08, 0.31, 0.01, 0.16, 0.01, 0.19, 0.22, 0.1, 0.04, 0.0, 0.01, 0.05, 0.02, 0.0, 0.01, 0.0, 0.0, 0.0, 0.0, 0.0, 0.0, 0.0], "other_optical_frequencies_cm-1": [81, 88, 102, 111, 117, 123, 133, 168, 169, 177, 178, 190, 196, 197, 204, 209, 210, 213, 243, 247, 255, 257, 270, 272, 283, 329, 334, 349, 359, 362, 369, 376, 388, 389, 415, 421, 423, 477, 484, 505, 506, 523, 526, 565, 579, 580, 612, 637, 654, 674, 1528, 1528, 1551, 1554, 1560, 1612, 3407, 3408, 3412, 3415, 3418, 3419, 3489, 3491, 3494, 3494, 3498, 3499], "highest_polar_longitudinal_frequency_cm-1": 3499}, "ground_state": {"method": "r²SCAN", "program": "dft", "energy_above_hull_meV_per_atom": 0, "magnetic_order": "none"}, "notes_on_the_results": {"notes": ["Of the 13.0 that the ions add to the mean permittivity, 2.56 comes from the vibration at 99 cm⁻¹ (kinetic energy 73% Na and 16% N), 2.29 from that at 71 cm⁻¹ (67% Na and 24% N) and 1.48 from that at 119 cm⁻¹ (75% Na and 17% N). The polar vibrations' mean frequency, weighted by what each adds and taken over inverse squares, is 108 cm⁻¹.", "The lowest optical vibration's kinetic energy is 67% Na and 24% N, and the highest one's 92% H.", "The structure's symmetry forbids piezoelectricity."], "on_the_method": {"known_error": "In our tests against measurements, in r²SCAN, electronic permittivities of main-group and closed-shell compounds were typically 4% too high (65 crystals), and static ones under 20 were 4% off (85, mostly measured at room temperature), but no tested crystal was molecular or hydrogen-bonded."}}, "run_times": {"this_property": ["r²SCAN DFPT Γ-point phonons, permittivity and Born charges with their ground state (48 atoms, 36 k-points, further k-points of its own for the field's response): 76 s on 16 vCPUs (AMD EPYC)."]}}